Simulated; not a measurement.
{"formula": "Cs2NaFeCl6", "space_group": "Fm-3m", "property": "the optical frequencies, with the atoms that move in each", "method": {"name": "lattice dynamics at Γ, starting from the crystal as relaxed in MS2", "program": "VASP 6.6.1", "run_in": "MS2", "as_run": ["VASP calculated the vibrations at Γ from displacements in MS2, for the relaxed crystal, in its magnetic order and averaged over that order's domains."], "in_general": "The harmonic frequencies at the zone centre of the primitive cell are calculated in the ground state's own method and magnetic order, for a metal or an insulator. They leave out the longitudinal shift, anharmonicity and the rest of the zone, so they can't show that a crystal is stable. Against 15 or more crystals' measurements, r²SCAN's and HSE06's highest frequency was typically 2 or 3% off, more if soft. Our DFT code gives the force constants, or VASP the forces on displaced atoms, from which our own scripts take them. The scripts impose the crystal's symmetry and the acoustic sum rule, and find the modes."}, "notes": ["VASP calculated the vibrations at Γ from displacements in MS2, for the relaxed crystal, in its magnetic order and averaged over that order's domains."], "structure": {"cell": {"a": 10.357}, "sites": [["Cs", "8c", 0.25, 0.25, 0.25], ["Na", "4a", 0, 0, 0], ["Fe", "4b", 0.5, 0.5, 0.5], ["Cl", "24e", 0.2683, 0, 0]], "relaxed_in": "MS2", "starting_structure": "a measured one from the Crystallography Open Database"}, "values": {"lowest_optical_vibration_at_Γ_in_cm⁻¹": 51, "highest_vibration_at_Γ_without_the_longitudinal_shift_in_cm⁻¹": 284}, "notes_on_the_results": {"notes": ["Optical vibrations at Γ in cm⁻¹, each with the element that has the largest share of its kinetic energy: 51 (×3, 99% Cs), 56 (×3, 100% Cl), 67 (×3, 52% Cs), 107 (×3, 100% Cl), 126 (×3, 58% Na), 158 (×3, 99% Cl), 169 (×2, 100% Cl), 186 (×3, 37% Cl), 247 (×3, 60% Cl), 284 (100% Cl). In a polar crystal these are the transverse frequencies.", "Each element's frequency in cm⁻¹, if one of its atoms moved in every primitive cell, all in step, with the other atoms held, as a root mean square over sites and directions: Cs 51, Na 144, Fe 191 and Cl 153. The root mean square of all the frequencies at Γ, with the three acoustic ones as zero, is 143 cm⁻¹."]}, "run_times": {"this_calculation": ["VASP, MS2 forces in one displaced cell for Γ phonons, 20 runs (20 atoms, 36 k-points, spin-polarised): 8.1 to 24 min each on 16 vCPUs, summing to 5.2 h."]}}